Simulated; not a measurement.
{"reaction": "In(OEt) → In(OH) + C2H4", "what": "Loss of an alkene from OEt in ethoxoindium, in the gas", "ligands": {"OEt": "ethoxo", "OH": "hydroxo"}, "about": "Each species is calculated as one uncharged molecule in vacuum, in its lowest form found, whatever its form in a real solid, liquid or vapour. Molecules are chosen to fill series, and some have never been made.", "series": ["Loss of an alkene from OEt in M(OEt), in the gas", "Loss of an alkene from X in InX, in the gas"], "method": {"program": "The DFT code, in Gaussian basis sets, with all electrons and scalar relativity (X2C).", "structures": "Shapes, conformers and spins were searched with the learned potential OrbMol-v2. The lowest few of each spin were then relaxed in PBE0-D3(BJ), which also gave the harmonic vibrations. That used x2c-TZVPPall on C and H, and the energies' basis on other atoms.", "energies": "Single points on those structures, each with a search for lower electronic states, in x2c-TZVPPall (quadruple zeta from K on) with added diffuse functions, and with no counterpoise correction. Open shells are unrestricted, and so is a singlet where that lowers it. Each species has the spin that is lowest in ωB97M-V, which is the main method. ωB97M(2) is a double hybrid.", "CCSD(T)": "On restricted Hartree–Fock orbitals, in x2c-TZVPPall, plus MP2's change on going to x2c-QZVPPall with added diffuse functions. Hf to Hg instead have cc-pwCVTZ-PP and cc-pwCVQZ-PP, with core potentials. The valence is correlated, with any shells just under it, and the rest is frozen. It isn't extrapolated to a complete basis.", "thermal_terms": "An ideal gas at 1 bar, of rigid rotors with PBE0-D3(BJ)'s unscaled harmonic vibrations. The entropy of modes under about 100 cm⁻¹ is damped by Grimme's formula. Only one conformer counts, so entropies and free energies of floppy molecules are rough. All the methods share these terms, and the spin–orbit shift.", "charges_and_bond_orders": "Intrinsic charges and spin populations come from the DFT code's own form of intrinsic atomic orbitals, and bond orders are Wiberg–Mayer indices in similar orbitals.", "spin_orbit_coupling": "Its shift is that of self-consistent two-component PBE0, in a triple-zeta basis with spin–orbit core potentials on heavy atoms. A light degenerate radical has its first-order lowering instead, and a free F, Cl or Br atom has its hydride's shift plus that lowering (an atom's from the DFT code's built-in PBE atom)."}, "check_against_measurements": "This kind of step is unchecked, as the check had no such case. On 16 measured enthalpies of reductive elimination (of H2, CH4, SiH4 or a halogen, mostly from groups 13 and 14), ωB97M-V is off by a mean of 11 kJ/mol (3.7%), and passes the marks that were set beforehand.", "check_of_the_search": "Of 139 random reactions that were searched again, with 2.5 times the effort and other random starts, 0 of 263 species and 2 of 32 saddles came out over 4 kJ/mol lower. The largest fall in a barrier was 41 kJ/mol (13%). The reaction enthalpies moved by a mean of 0.1 kJ/mol (0.04%). That leaves out 1 whose repeat hadn't ended.", "products_less_reactants": {"enthalpy_at_298_K_kJ_per_mol": {"ωB97M-V": 50.9, "PBE0-D3(BJ)": 66.6, "r²SCAN-D4": 61.0, "ωB97M(2)": 53.0, "CCSD(T)": 47.3}, "agreement": "The 5 values agree on its sign. They span 19 kJ/mol, or 38% of ωB97M-V's.", "its_parts_kJ_per_mol": {"ωB97M-V electronic energy": 63.6, "spin–orbit shift": -0.1, "PBE0-D3(BJ) zero-point energy": -16.7, "heating to 298 K": 4.0}, "PBE0-D3(BJ)_entropy_at_298_K_J_per_mol_K": 145, "ωB97M-V_Gibbs_energy_at_1_bar_kJ_per_mol": {"298 K": 8, "500 K": -24, "700 K": -56}, "D3(BJ)_dispersion's_part_of_PBE0's_value_kJ_per_mol": 7.5}, "barrier": {"path": "One step, in the reactant's spin, in which a hydrogen moves from the alkyl group's second carbon to the ligand's donor atom, whose bond to that group breaks. No other mechanism was searched, and one may be faster.", "search": "It's the lowest found in 16 tries with the learned potential OrbMol-v2, refined in PBE0-D3(BJ). It was followed downhill to both sides in PBE0-D3(BJ) too.", "check_against_measurements": "This kind of step is unchecked, as the check had no such case. A check on 9 measured activation energies (of β-hydride elimination from alkyls of B, Al and Ga, and of the decay of SiH4, Si2H6 and GeH4) missed its marks, as only 5 gave a saddle in PBE0. With ωB97M-V added for such saddles, 9 of the same cases give one, and ωB97M-V is off by a mean of 10 kJ/mol (6.3%), and most on Si2H6, whose saddle lies under its products. Its changes between like molecules are 83% off, and too few are clear for a verdict.", "from_the_separate_reactants_to_the_saddle_without_tunnelling": {"enthalpy_at_298_K_kJ_per_mol": {"ωB97M-V": 255.1, "PBE0-D3(BJ)": 249.9, "r²SCAN-D4": 246.3, "ωB97M(2)": 257.8, "CCSD(T)": 256.0}, "agreement": "The 5 values agree on its sign. They span 12 kJ/mol, or 5% of ωB97M-V's.", "its_parts_kJ_per_mol": {"ωB97M-V electronic energy": 274.9, "spin–orbit shift": -0.2, "PBE0-D3(BJ) zero-point energy": -20.0, "heating to 298 K": 0.4}, "PBE0-D3(BJ)_entropy_at_298_K_J_per_mol_K": 3, "ωB97M-V_Gibbs_energy_at_1_bar_kJ_per_mol": {"298 K": 254, "500 K": 253, "700 K": 251}, "D3(BJ)_dispersion's_part_of_PBE0's_value_kJ_per_mol": 0.2}, "saddle_in_PBE0-D3(BJ)": {"imaginary_wavenumber_cm⁻¹": 1296, "breaking": [{"bond": "C–H", "length_Å": 1.63, "order": 0.3}, {"bond": "O–C", "length_Å": 1.615, "order": 0.68}], "forming": [{"bond": "O–H", "length_Å": 1.106, "order": 0.52}], "moving_hydrogen's_intrinsic_charge_e": 0.34, "centre's_intrinsic_charge_e": 0.54, "atoms_Å": "In 0.000 0.000 0.000; C 3.082 0.054 3.160; C 2.180 1.024 2.587; O 1.584 0.121 1.388; H 2.295 -0.571 1.877; H 2.812 -0.369 4.122; H 4.144 0.216 3.018; H 2.611 1.877 2.065; H 1.300 1.307 3.162"}}, "rates": {"method": "Transition-state theory for this one path, with no tunnelling or recrossing. It's capped where the step or its reverse would outrun the collisions of hard spheres 5 Å across. It's the forward rate alone, in the high-pressure limit, so a small molecule at a reactor's pressure can be far slower, and a surface far faster. The rates aren't checked against measurements, and an error of 10 kJ/mol changes one 8-fold at 300 °C. The methods share their entropies, whose error can be tenfold too, and isn't in the spread.", "200 °C": {"log10_of_the_rate_per_s": {"ωB97M-V": -14.9, "PBE0-D3(BJ)": -14.4, "r²SCAN-D4": -14.0, "ωB97M(2)": -15.2, "CCSD(T)": -15.0}, "spread_across_methods_in_powers_of_ten": 1.3, "in_ωB97M-V": {"set_by": "the saddle", "ΔH_kJ_per_mol": 256, "log10_of_the_prefactor_of_exp(−ΔH/RT)_per_s": 13.3}}, "300 °C": {"log10_of_the_rate_per_s": {"ωB97M-V": -9.9, "PBE0-D3(BJ)": -9.4, "r²SCAN-D4": -9.1, "ωB97M(2)": -10.2, "CCSD(T)": -10.0}, "spread_across_methods_in_powers_of_ten": 1.1, "in_ωB97M-V": {"set_by": "the saddle", "ΔH_kJ_per_mol": 256, "log10_of_the_prefactor_of_exp(−ΔH/RT)_per_s": 13.5}}, "400 °C": {"log10_of_the_rate_per_s": {"ωB97M-V": -6.4, "PBE0-D3(BJ)": -6.0, "r²SCAN-D4": -5.7, "ωB97M(2)": -6.6, "CCSD(T)": -6.4}, "spread_across_methods_in_powers_of_ten": 0.9, "in_ωB97M-V": {"set_by": "the saddle", "ΔH_kJ_per_mol": 257, "log10_of_the_prefactor_of_exp(−ΔH/RT)_per_s": 13.6}}}, "species": [{"species": "In(OEt)", "name": "ethoxoindium", "formula": "C2H5InO", "spin": "singlet", "spins_tried": ["singlet", "triplet"], "starts_relaxed": {"by the learned potential": 30, "by DFT, until clearly higher": 3}, "in_PBE0-D3(BJ)": {"bonds_to_the_centre": [{"ligand": "OEt", "count": 1, "distances_Å": {"In–O": 2.012}, "bond_order": 0.87, "relaxed_force_constant_N_per_m": 215, "ligand's_intrinsic_charge_e": -0.5}], "centre's_charge_e": {"intrinsic": 0.5, "Bader": 0.7}, "dipole_moment_D": 1.44, "highest_filled_level_eV": -6.66, "orbital_gap_eV": 5.33, "zero_point_energy_kJ_per_mol": 180.3, "entropy_at_298_K_J_per_mol_K": 329, "strongest_harmonic_infrared_bands_[cm⁻¹,km/mol]": [[426, 56], [1179, 304], [2972, 122], [2993, 42], [3108, 87]], "atoms_Å": "In 0.000 0.000 0.000; C 1.844 0.073 3.179; C 0.943 1.252 2.861; O 0.293 1.128 1.641; H 1.265 -0.853 3.216; H 2.340 0.201 4.144; H 2.617 -0.036 2.413; H 1.543 2.174 2.869; H 0.201 1.362 3.665"}}, {"species": "In(OH)", "name": "hydroxoindium", "formula": "HInO", "spin": "singlet", "spins_tried": ["singlet", "triplet"], "starts_relaxed": {"by the learned potential": 14, "by DFT, until clearly higher": 6}, "in_PBE0-D3(BJ)": {"bonds_to_the_centre": [{"ligand": "OH", "count": 1, "distances_Å": {"In–O": 2.022}, "bond_order": 0.86, "relaxed_force_constant_N_per_m": 235, "ligand's_intrinsic_charge_e": -0.54}], "centre's_charge_e": {"intrinsic": 0.55, "Bader": 0.71}, "dipole_moment_D": 1.95, "highest_filled_level_eV": -6.8, "orbital_gap_eV": 5.38, "zero_point_energy_kJ_per_mol": 29.4, "entropy_at_298_K_J_per_mol_K": 256, "strongest_harmonic_infrared_bands_[cm⁻¹,km/mol]": [[456, 91], [547, 93], [3920, 34]], "atoms_Å": "In 0.000 0.000 0.000; O -0.841 1.158 -1.429; H -0.394 1.818 -1.960"}}, {"species": "C2H4", "name": "ethylene", "formula": "C2H4", "smiles": "C=C", "spin": "singlet"}], "run_times": ["search over shapes, conformers and spins, with the learned potential OrbMol-v2, 3 runs (3 to 9 atoms): 10 to 27 s each on 4 vCPUs (AMD EPYC).", "PBE0-D3(BJ) relaxations and vibrations, in the DFT code, 3 runs (3 to 9 atoms): 10 to 210 s each on 4 vCPUs (AMD EPYC).", "single points in four functionals, with PBE0's charges and bond orders, in the DFT code, 4 runs (3 to 9 atoms): 17 to 129 s each on 4 vCPUs (AMD EPYC).", "PBE0 single points without and with spin–orbit coupling, in the DFT code, 4 runs (3 to 9 atoms): 3 to 13 s each on 4 vCPUs (AMD EPYC).", "CCSD(T) in a triple-zeta basis, and MP2 in a quadruple-zeta one, in the DFT code, 2 runs (9 atoms): 31 s each on 8 vCPUs (AMD EPYC).", "CCSD(T) in a triple-zeta basis, and MP2 in a quadruple-zeta one, in the DFT code, 2 runs (3 to 6 atoms): 5 to 7 s each on 4 vCPUs (AMD EPYC).", "search for the saddle point, with the learned potential OrbMol-v2 (9 atoms): 122 s on 4 vCPUs (AMD EPYC).", "PBE0-D3(BJ) saddle search and vibrations, in the DFT code (9 atoms): 287 s on 4 vCPUs (AMD EPYC)."]}